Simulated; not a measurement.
{"formula": "Rb2YOsO6", "space_group": "Fm-3m", "property": "electric field gradients and quadrupole couplings", "method": {"name": "r²SCAN", "program": "dft", "known_error": "In our tests on 74 crystals, none a known magnet or with a U, 83 quadrupole couplings lay typically 10% from the measured ones, but small ones can be far off, and in four salts with nearly degenerate d orbitals Fe's Mössbauer splittings were mostly 1.6 to 3 times too large."}, "notes": ["The gradients are for atoms at rest. Vzz is the tensor's principal value of largest size. A coupling is the size of eQVzz/h, for the isotope's tabulated quadrupole moment Q (Stone, IAEA, INDC(NDS)-0833, 2021).", "Spin–orbit coupling is left out, which can move the gradients at and beside Os. In our tests it moved some heavy elements' by next to nothing, and Bi's in Bi₂Se₃ by over half.", "The gradients are those of the magnetic state, whose order, uneven filling of the orbitals or slight distortion can give a site a gradient or an asymmetry that the structure's symmetry forbids. Where it makes a site's atoms differ, the largest is given. An NQR line leaves out the hyperfine field of that order, which would split it.", "The remaining notes are on the crystal's structure and ground state.", "Without a U, r²SCAN can turn an insulating oxide or halide with moments into a metal.", "r²SCAN can give a metal moments that are too large, or that the real one lacks, and can choose the wrong order."], "caution": "Some of these results are doubtful; see the notes after them.", "values": {"sites": {"Rb": {"Vzz_1e21_V_per_m2": 0.02}, "Y": {"Vzz_1e21_V_per_m2": -0.03}, "Os": {"Vzz_1e21_V_per_m2": null}, "O": {"Vzz_1e21_V_per_m2": 4.05, "asymmetry": 0.03, "Vzz_axis": "along ⟨100⟩ (towards a neighbouring Os)", "isotope": "17O", "quadrupole_coupling_size_MHz": 2.51, "highest_NQR_line_MHz": 0.752}}}, "structure": {"cell": {"a": 8.313}, "sites": [["Rb", "8c", 0.25, 0.25, 0.25], ["Y", "4a", 0, 0, 0], ["Os", "4b", 0.5, 0.5, 0.5], ["O", "24e", 0.273, 0, 0]], "relaxed_in": "r²SCAN", "starting_structure": "a calculated one from the Open Quantum Materials Database"}, "ground_state": {"method": "r²SCAN", "program": "dft", "energy_above_hull_meV_per_atom": 20, "magnetic_order": "antiferromagnetic", "kind_of_order_is_decided_in_this_method": false}, "notes_on_the_results": {"notes": ["In 10²¹ V/m², Vzz comes out as +1.15 (asymmetry 0.00) at Os. That isn't given as a value, since this run lacks the harder PAW data that we use for that element.", "Among the atoms of O, Vzz lies along 3 different directions.", "By Löwdin's projections, O's p orbital along the axis of Vzz holds 1.58 electrons, and the two across it 1.69 each on average. These counts move charge from anions to cations, so they compare only between sites with like neighbours, and to about 0.03 electron. In our tests an imbalance of under 0.2 electron followed the gradient poorly.", "At Rb and Y, a coarser mesh of k-points may change the gradient by up to a quarter, or by 0.04 × 10²¹ V/m² where it is small.", "At Rb the asymmetry comes out as 0.00, and 87Rb's coupling and highest NQR line as 0.071 and 0.035 MHz. Only Vzz is given as a value, and it shows only that the gradient is near zero, since in a metal so small a one may be mostly the k-mesh's noise.", "At Y the asymmetry comes out as 0.00. Only Vzz is given as a value, and it shows only that the gradient is near zero, since in a metal so small a one may be mostly the k-mesh's noise.", "The remaining notes are on the crystal's structure and ground state.", "The magnetic order is undecided, since the lowest states are too close to rank with confidence."]}, "run_times": {"this_property": ["r²SCAN single point with electric field gradients, 2 runs (20 atoms, spin-polarised): 38 s (338 k-points) and 2.2 min (864 k-points) on 16 vCPUs (Intel Xeon).", "r²SCAN single point (20 atoms, 432 k-points, spin-polarised): 66 s on 16 vCPUs (Intel Xeon).", "Together these used 63 vCPU-minutes."]}}